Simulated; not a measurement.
{"formula": "LaCo2As2", "space_group": "I4/mmm", "property": "magnetocrystalline anisotropy and orbital moments", "method": {"name": "r²SCAN with spin–orbit coupling, in the projected form, by second variation, summed by tetrahedra", "program": "dft", "known_error": "On 20 ferromagnetic metals in our tests, given their measured structures and orders, it had the measured easy direction for 16 and the anisotropy constant within a factor of two for 10, but another order can reverse its sign. r²SCAN has no unique form for spins that can tilt. On 60 random magnets with small cells, in the DFT code but with smearing, older PAW data and coarser k-meshes, the spin–orbit part in its multicollinear form, which we trust less, differed from the projected form's by a median of 21%, and had the other sign for 6. In the projected form, second variation came within 10% of self-consistent runs for 56 of the 58 of those that had both."}, "notes": ["The anisotropy field is 2K/M, the magnetic hardness is √(K/μ₀M²), and the bound on the energy product is for a coercivity as large as that field.", "The anisotropy is for 0 K, and includes the dipolar energy. We haven't tested the orbital moments against measurements.", "The remaining notes are on the crystal's structure and ground state.", "r²SCAN puts the magnetic metals Cr, Fe and Co too low in energy beside many of their compounds, so one that has been made can seem unstable, most of all where that element is among its competing phases.", "r²SCAN can give a metal moments that are too large, or that the real one lacks, and can choose the wrong order."], "caution": "The crystal's structure or ground state is in some doubt; see the notes after the results.", "structure": {"cell": {"a": 4.075, "c": 10.392}, "sites": [["La", "2a", 0, 0, 0], ["Co", "4d", 0, 0.5, 0.25], ["As", "4e", 0, 0, 0.359]], "relaxed_in": "r²SCAN", "starting_structure": "a calculated one from the Materials Project"}, "values": {"anisotropy_constant_MJ_per_m3": 0.24, "anisotropy_energy_meV_per_magnetic_atom": 0.065, "easy_axis": "c", "direction_is_clear_of_the_k_point_error": true, "anisotropy_field_T": 2.3, "magnetic_hardness_parameter": 2.09, "bound_on_the_energy_product_kJ_per_m3": 14, "spin_magnetisation_T": 0.26, "orbital_moments_μB": {"spins along c": {"La": -0.007, "Co": 0.048}, "spins along a": {"La": -0.012, "Co": 0.04}}}, "measured": ["Measured: net moment 0.176 μB/atom (with 1.98 Co atoms per formula unit, at 10 K, from the magnetisation in a field, on a polycrystal).", "Measured: saturation moment per atom 0.2 μB (single crystal, 2 K, magnetization against field)."], "ground_state": {"method": "r²SCAN", "program": "dft", "energy_above_hull_meV_per_atom": 59, "magnetic_order": "ferromagnetic"}, "notes_on_the_results": {"notes": ["Spin–orbit coupling is added to the collinear state by second variation. In r²SCAN the spin moments within atomic spheres are Co 1.01 μB.", "The easy axis is c. Spins at right angles to it, along a, cost 0.065 meV per magnetic atom more, so K = 0.241 MJ/m³, to within about 0.024 from the k-points and how they are summed.", "In meV per magnetic atom, the energy along a less that along c is made of +0.060 from spin–orbit coupling in second variation with smearing, +0.011 from removing the smearing and −0.006 from the dipolar fields between the atoms (without a sample's shape). Half the change in each element's spin–orbit energy is La −0.026, Co +0.035, As +0.048. That splits what two elements cause together equally between them, and would add up to the first part if second order were exact.", "Orbital moments are means over a site's atoms, projected on orthogonalised (Löwdin) atomic orbitals, in second variation, and positive where parallel to the atom's spin.", "The dipolar part is summed over the spin density of the run without spin–orbit coupling. It leaves out each atom's field on itself, taking an atom to be all the points that lie nearest to it.", "In its projected form, r²SCAN sees the spin density only along the direction that is being tested, so a tilt of the spins away from that direction has no exchange field.", "The finest k-mesh has 4,096 points. The directions' energies are summed on it by tetrahedra, which have no smearing but converge more slowly with the k-mesh. The density, the spin and orbital moments and the elements' shares have a Gaussian smearing of 0.1 eV. The PAW data and the cutoff, of 561 eV, are the defaults of the DFT code.", "The remaining notes are on the crystal's structure and ground state.", "Learned potentials relaxed some other structures of this formula and put them higher, and DFT didn't calculate them, so one may still be lower."]}, "run_times": {"this_property": ["r²SCAN single point (5 atoms, 512 k-points, spin-polarised): 17 s on 4 vCPUs (Intel Xeon).", "NumPy and SciPy, dipolar sum over the spin density: 4 s on 4 vCPUs (Intel Xeon).", "r²SCAN single point with force-theorem magnetic anisotropy, continued from the converged state, 2 runs (5 atoms, 512 k-points, spin-polarised): 54 s and 1.9 min (4,096-point k-mesh for the non-self-consistent bands) on 4 vCPUs (Intel Xeon).", "Together these used 13 vCPU-minutes."]}}